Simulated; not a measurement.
{"formula": "Mn3TiO8", "space_group": "P6_3mc", "property": "phonon spectrum", "method": {"name": "harmonic phonons by finite displacements in r²SCAN+U", "program": "The DFT code for the forces and phonopy 4.13 for the interpolation, with our own scripts for the force constants and sums", "known_error": "In our tests of r²SCAN on magnetic insulators, mostly with a U, the highest optical frequency at Γ, without any longitudinal shift, was typically 1% from the measured one and at worst 35% (17 crystals), and the entropy, which lacks the spins' part, up to 22% too low (4)."}, "notes": ["The force constants are from frozen waves at 4 distinct wavevectors, on a superlattice that is at least 11 Å across.", "The LO–TO splitting is from Born charges and ε∞ found by perturbation theory with PBEsol+U, on the crystal as relaxed in PBEsol+U, with a U of 3.9 eV on Mn, so the longitudinal modes and the highest frequency are less sure than the rest.", "The sums over the modes are given whether or not the crystal survives to each temperature, and leave out anharmonicity, thermal expansion and the spins' part.", "An instability between the calculated wavevectors could be missed, as could a weak one to a uniform strain.", "The Debye temperature is that of a Debye spectrum with the same mean frequency, and can lie far from the usual one, which rests on the sound waves.", "The dispersion's lines are in the reciprocal axes of the conventional cell, and run from Γ up to the wave that doubles the primitive cell. A point with * is interpolated, which is least sure for the lowest branches, and can make a real mode imaginary. At ζ = 0 the longitudinal modes have their shift for that direction.", "The remaining notes are on the crystal's structure and ground state.", "In our tests on oxides, the gap in r²SCAN with a U missed measured ones by 0.5 eV on average, and was about as often too wide as too narrow.", "r²SCAN+U can choose the wrong magnetic order, or give one to a crystal that really has none."], "caution": "The crystal's structure or ground state is in some doubt; see the notes after the results.", "structure": {"cell": {"a": 5.686, "c": 8.936}, "sites": [["Mn", "6c", 0.1681, 0.8319, 0], ["Ti", "2b", "1/3", "2/3", 0.2821], ["O", "2a", 0, 0, 0.1032], ["O", "2b", "1/3", "2/3", 0.8908], ["O", "6c", 0.1653, 0.8347, 0.3874], ["O", "6c", 0.4805, 0.5195, 0.1206]], "relaxed_in": "r²SCAN+U (U = 1.7 eV on Mn and 1.4 eV on Ti)", "starting_structure": "a calculated one from the Alexandria database"}, "values": {"has_imaginary_modes": false, "highest_frequency_cm-1": 790, "optical_frequencies_at_gamma_cm-1": [100, 100, 188, 193, 195, 201, 201, 226, 226, 240, 240, 276, 276, 284, 292, 292, 318, 318, 334, 381, 386, 386, 389, 390, 390, 405, 405, 419, 431, 431, 437, 456, 456, 457, 457, 467, 472, 487, 495, 497, 500, 500, 501, 501, 517, 520, 520, 523, 523, 534, 534, 536, 538, 538, 584, 584, 589, 589, 609, 625, 634, 634, 636, 636, 641, 647, 662, 724, 789], "frequencies_at_zone_boundary_cm-1": {"A": [68, 68, 68, 68, 122, 122, 194, 194, 222, 222, 222, 222, 252, 252, 252, 252, 305, 305, 305, 305, 361, 361, 387, 387, 387, 387, 388, 388, 416, 416, 416, 416, 428, 428, 458, 458, 458, 458, 470, 470, 493, 493, 500, 500, 500, 500, 520, 520, 520, 520, 526, 526, 539, 539, 539, 539, 586, 586, 586, 586, 604, 604, 635, 635, 635, 635, 642, 642, 662, 662, 786, 786], "M": [110, 128, 144, 145, 149, 149, 180, 192, 211, 226, 232, 236, 254, 258, 275, 290, 292, 298, 302, 312, 322, 324, 340, 341, 348, 365, 389, 398, 407, 418, 437, 442, 442, 444, 451, 451, 470, 472, 472, 476, 481, 486, 490, 492, 493, 499, 515, 519, 522, 527, 528, 534, 549, 554, 566, 569, 573, 576, 585, 590, 598, 600, 624, 625, 633, 636, 654, 670, 690, 705, 732, 752], "L": [113, 113, 133, 133, 169, 169, 179, 179, 228, 228, 234, 234, 253, 253, 282, 282, 299, 299, 308, 308, 318, 318, 337, 337, 354, 354, 394, 394, 409, 409, 445, 445, 448, 448, 454, 454, 466, 466, 474, 474, 476, 476, 492, 492, 499, 499, 518, 518, 524, 524, 532, 532, 552, 552, 570, 570, 570, 570, 585, 585, 598, 598, 626, 626, 635, 635, 662, 662, 700, 700, 740, 740]}, "dispersion_cm-1": {"(ζ, 0, 0)": {"ζ = 0": [0, 0, 0, 100, 100, 188, 193, 195, 201, 201, 226, 226, 240, 240, 276, 276, 284, 292, 292, 318, 318, 334, 381, 386, 388, 389, 390, 390, 405, 419, 431, 431, 431, 437, 456, 456, 457, 467, 472, 487, 488, 495, 497, 500, 501, 501, 517, 519, 520, 523, 523, 534, 534, 536, 538, 538, 558, 584, 589, 589, 609, 624, 625, 634, 636, 636, 641, 647, 662, 704, 724, 789], "ζ = 1/4*": [64, 79, 120, 132, 136, 178, 181, 193, 197, 215, 218, 234, 243, 244, 270, 271, 280, 299, 299, 319, 321, 343, 361, 368, 371, 377, 391, 401, 402, 416, 429, 440, 442, 445, 448, 459, 463, 469, 471, 475, 481, 486, 495, 495, 495, 506, 515, 519, 519, 525, 526, 537, 541, 547, 550, 559, 570, 576, 579, 581, 611, 614, 624, 628, 635, 637, 652, 661, 676, 705, 726, 769], "ζ = 1/2": [110, 128, 144, 145, 149, 149, 180, 192, 211, 226, 232, 236, 254, 258, 275, 290, 292, 298, 302, 312, 322, 324, 340, 341, 348, 365, 389, 398, 407, 418, 437, 442, 442, 444, 451, 451, 470, 472, 472, 476, 481, 486, 490, 492, 493, 499, 515, 519, 522, 527, 528, 534, 549, 554, 566, 569, 573, 576, 585, 590, 598, 600, 624, 625, 633, 636, 654, 670, 690, 705, 732, 752]}, "(ζ, ζ, 0)": {"ζ = 0": [0, 0, 0, 100, 100, 188, 193, 195, 201, 201, 226, 226, 240, 240, 276, 276, 284, 292, 292, 318, 318, 334, 381, 386, 388, 389, 390, 390, 405, 419, 431, 431, 431, 437, 456, 456, 457, 467, 472, 487, 488, 495, 497, 500, 501, 501, 517, 519, 520, 523, 523, 534, 534, 536, 538, 538, 558, 584, 589, 589, 609, 624, 625, 634, 636, 636, 641, 647, 662, 704, 724, 789], "ζ = 1/3*": [118, 132, 132, 164, 164, 175, 190, 202, 222, 222, 233, 233, 235, 256, 257, 257, 286, 286, 324, 324, 326, 326, 332, 358, 363, 363, 389, 389, 418, 424, 430, 430, 432, 444, 461, 461, 467, 473, 473, 474, 476, 476, 497, 497, 499, 504, 506, 506, 515, 520, 532, 532, 549, 549, 568, 577, 577, 579, 591, 591, 601, 604, 625, 625, 641, 641, 655, 655, 692, 706, 736, 736], "ζ = 1/2": [110, 128, 144, 145, 149, 149, 180, 192, 211, 226, 232, 236, 254, 258, 275, 290, 292, 298, 302, 312, 322, 324, 340, 341, 348, 365, 389, 398, 407, 418, 437, 442, 442, 444, 451, 451, 470, 472, 472, 476, 481, 486, 490, 492, 493, 499, 515, 519, 522, 527, 528, 534, 549, 554, 566, 569, 573, 576, 585, 590, 598, 600, 624, 625, 633, 636, 654, 670, 690, 705, 732, 752]}, "(0, 0, ζ)": {"ζ = 0": [0, 0, 0, 100, 100, 188, 193, 195, 201, 201, 226, 226, 240, 240, 276, 276, 292, 292, 318, 318, 334, 373, 381, 386, 386, 390, 390, 396, 405, 405, 419, 431, 431, 437, 456, 456, 457, 457, 467, 472, 489, 497, 500, 500, 501, 501, 517, 520, 520, 523, 523, 534, 534, 536, 538, 538, 584, 584, 589, 589, 592, 609, 634, 634, 636, 636, 641, 643, 651, 662, 769, 789], "ζ = 1/4*": [36, 36, 65, 91, 91, 168, 193, 195, 209, 209, 226, 226, 243, 243, 268, 268, 296, 296, 314, 314, 345, 370, 383, 386, 386, 389, 389, 394, 408, 408, 422, 426, 426, 434, 457, 457, 458, 458, 468, 471, 490, 496, 500, 500, 501, 501, 519, 519, 520, 522, 522, 533, 536, 536, 539, 539, 584, 584, 588, 588, 597, 608, 634, 634, 636, 636, 641, 643, 655, 663, 775, 790], "ζ = 1/2": [68, 68, 68, 68, 122, 122, 194, 194, 222, 222, 222, 222, 252, 252, 252, 252, 305, 305, 305, 305, 361, 361, 387, 387, 387, 387, 388, 388, 416, 416, 416, 416, 428, 428, 458, 458, 458, 458, 470, 470, 493, 493, 500, 500, 500, 500, 520, 520, 520, 520, 526, 526, 539, 539, 539, 539, 586, 586, 586, 586, 604, 604, 635, 635, 635, 635, 642, 642, 662, 662, 786, 786]}}, "density_of_states": {"bin_width_cm-1": 40, "percent_of_modes": [0, 1, 3, 3, 5, 6, 5, 6, 5, 6, 6, 12, 10, 9, 7, 8, 3, 2, 2, 1]}, "mean_frequency_cm-1": 432, "mean_frequency_by_element_cm-1": {"Mn": 340, "Ti": 293, "O": 484}, "debye_temperature_of_the_mean_frequency_K": 828, "widest_gap_cm-1": 18, "branch_groups": [{"branches": 70, "range_cm-1": [0, 706], "kinetic_energy_percent": {"O": 66, "Mn": 25}}, {"branches": 2, "range_cm-1": [724, 790], "kinetic_energy_percent": {"O": 90}}], "zero_point_energy_meV_per_atom": 80.3, "vibrational_free_energy_meV_per_atom": {"50 K": 80, "100 K": 80, "200 K": 75, "298 K": 64, "600 K": -2, "1000 K": -144}, "vibrational_entropy_J_per_K_mol_atoms": {"50 K": 0.4, "100 K": 2.0, "200 K": 7.6, "298 K": 13.5, "600 K": 27.8, "1000 K": 39.7}, "isochoric_heat_capacity_J_per_K_mol_atoms": {"50 K": 1.0, "100 K": 4.4, "200 K": 12.3, "298 K": 17.3, "600 K": 22.6, "1000 K": 24.1}, "isochoric_specific_heat_at_298_K_J_per_g_K": 0.611, "mean_on_site_force_constant_N_per_m": {"Mn": 460, "Ti": 294, "O": 240}, "rms_displacement_along_one_axis_at_298_K_Å": {"Mn": 0.057, "Ti": 0.064, "O": 0.068}, "rms_displacement_along_one_axis_at_0_K_Å": {"Mn": 0.035, "Ti": 0.039, "O": 0.051}, "rms_displacement_by_axis_at_298_K_Å": {"Mn": {"c": 0.064, "perpendicular to c": 0.053}, "Ti": {"c": 0.059, "perpendicular to c": 0.066}, "O": {"c": 0.072, "perpendicular to c": 0.066}}}, "ground_state": {"method": "r²SCAN+U", "program": "dft", "energy_above_hull_meV_per_atom": 49, "magnetic_order": "ferromagnetic"}, "notes_on_the_results": {"notes": ["The optical frequencies at Γ are without the shift of the longitudinal modes, which takes none above the highest.", "The zone's boundary is listed only where a wave doubles the cell. The softest mode there has 51% of its kinetic energy on Mn, 34% on O and 15% on Ti, and moves the atoms mostly perpendicular to c.", "The forces are those of its calculated ferromagnetic order at 0 K.", "The remaining notes are on the crystal's structure and ground state.", "Learned potentials relaxed some other structures of this formula and put them higher, and DFT didn't calculate them, so one may still be lower."]}, "run_times": {"this_property": ["r²SCAN+U single point (24 atoms, 144 k-points, spin-polarised): 63 s on 4 vCPUs (AMD EPYC).", "r²SCAN+U single point, 70 runs (spin-polarised): from 34 s (24 atoms, 144 k-points) to 3.2 min (48 atoms, 72 k-points) on 16 vCPUs, summing to 1.9 h.", "PBEsol+U single point, 2 runs (24 atoms, spin-polarised): 17 s (48 k-points) and 31 s (245 k-points) on 4 vCPUs (AMD EPYC).", "PBEsol+U relaxation (24 atoms, 48 k-points, spin-polarised, 7 steps): 25 s on 4 vCPUs (AMD EPYC).", "PBEsol+U single point with band energies, 2 runs (24 atoms, 245 k-points, spin-polarised): 17 s (bands at 17 k-points) and 24 s (bands at 50 k-points) on 16 vCPUs (AMD EPYC).", "PBEsol+U DFPT permittivity and Born charges with their ground state (24 atoms, 75 k-points, further k-points of its own for the field's response, spin-polarised): 44 s on 16 vCPUs (AMD EPYC).", "phonopy, phonon spectrum and thermal properties from given force constants (24 atoms): 5 s on 4 vCPUs (AMD EPYC).", "phonopy, phonon density of states from given force constants (24 atoms): 3 s on 4 vCPUs (AMD EPYC).", "phonopy, phonon dispersion from given force constants (24 atoms): 2 s on 4 vCPUs (AMD EPYC).", "Together these used 30 vCPU-hours."]}}